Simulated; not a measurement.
{"formula": "SrAm2Se4", "space_group": "I-42d", "property": "orbital make-up of the electronic states", "method": {"name": "r²SCAN+rVV10, with Löwdin's projections of the states", "program": "our DFT code", "known_error": "In our tests on 61 crystals, our DFT code and VASP agreed within 0.05 eV on a centre and 1 point on a share nine times in ten, but another choice of orbitals often changes a share by 10 to 60% of itself, and typically moves a centre by 0.1 eV, or by 0.3 for an early metal's d and 0.7 for a metal's p."}, "notes": ["Our DFT code projects the states on free atoms' orbitals, made orthogonal by Löwdin's method, and our own script averages over energy, so counts and shares are approximate.", "A shell's centre is the mean energy of the middle 80% of its filled states, over all its element's atoms, and its marks are the means around their 10% and 90% points. Its count includes its share of the bonds, so a formally empty shell has one too.", "Energies are from the Fermi level, and states are counted down to −12 eV, or −17 for Am 6d and Se 4p. A shell may have gaps between its marks, so its centre is a mean and needn't be a level. Weight in a distant band can pull a mark far out, and the centre too.", "In reality the 5f states of Am are much changed by spin–orbit coupling and by correlation, which are left out, so their figures are only a rough guide.", "Densities of states are of both spins, and are converged to about 5%, except beside narrow peaks and in dips. Those at the Fermi level are averaged over about 0.1 eV, so beside a steep edge they take in its tail.", "The rest of the states lies in shells that aren't named, such as most elements' outer s, or in no orbital, as between the atoms. Most metals' empty p shells aren't projected on, so their neighbours' counts and shares take in part of that weight.", "The empty d shell of Sr is projected on for the shares, and not for the counts.", "The d shells of Sr and Am are wide enough to take in part of the neighbours' states, so their weight in the filled states and at the Fermi level can be too high.", "These states are calculated without spin–orbit coupling, which would split Se 4p.", "The remaining notes are on the crystal's structure and ground state.", "Nearly all the compounds of Am from which the hull is built are copies of like elements' compounds, so a missing competing phase is likelier than usual.", "A partly filled 5f shell has several states in r²SCAN, and a calculation can end in one that is up to 0.1 eV per atom above the lowest, with another gap and another ranking of the magnetic orders. In our tests against measurement, r²SCAN bound trivalent americium too weakly, by about 0.8 eV for each Am atom, and tetravalent by 0.4. So it can make americium divalent where it really isn't.", "The ground state's moments on americium are the spins alone, without the orbital moments that spin–orbit coupling brings. In trivalent americium, the usual kind, the orbital moment cancels the spin, so americium may really have no moment.", "r²SCAN puts the filled 5f levels of americium too high and the empty ones too low, which can close a gap, and then makes its magnetic order unreliable.", "r²SCAN+rVV10 can give a metal moments that are too large, or that the real one lacks, and can choose the wrong order."], "caution": "The crystal's structure or ground state is in some doubt; see the notes after the results.", "structure": {"cell": {"a": 8.94, "c": 8.915}, "sites": [["Sr", "4a", 0, 0, 0], ["Am", "8d", 0.3747, 0.25, 0.125], ["Se", "16e", 0.0764, 0.1719, 0.3092]], "relaxed_in": "r²SCAN+rVV10", "starting_structure": "a guess, made by putting other elements into another crystal's structure, with its cell estimated from like compounds, by learned potentials and a fit to DFT's volumes"}, "values": {"filled_shells": {"Am 6d": {"electrons_per_atom": 2.0, "centre_eV": null, "lower_mark_eV": null, "upper_mark_eV": -1.1}, "Am 5f": {"electrons_per_atom": 6.5, "centre_eV": -0.74, "lower_mark_eV": -1.5, "upper_mark_eV": -0.3}, "Se 4p": {"electrons_per_atom": 4.6, "centre_eV": -2.41, "lower_mark_eV": -3.9, "upper_mark_eV": -1.0}}, "states_at_the_fermi_level_per_eV_per_atom": 0.71, "mean_states_per_eV_per_atom_in_ranges_from_the_fermi_level": {"−1.5 to 0 eV": 1.64, "−0.3 to 0 eV": 0.91, "0 to 0.3 eV": 0.6, "0 to 1.5 eV": 0.19}, "shares_at_the_fermi_level_percent": {"Am 5f": 70, "Se 4p": 20, "Am 6d": 5, "Sr 4d": 1, "the rest": 3}, "states_at_the_fermi_level_per_eV_per_atom_of_its_element": {"Sr 4d": 0.074, "Am 6d": 0.13, "Am 5f": 1.76, "Se 4p": 0.25}}, "ground_state": {"method": "r²SCAN+rVV10", "program": "our DFT code", "energy_above_hull_meV_per_atom": 41, "magnetic_order": "ferromagnetic"}, "notes_on_the_results": {"notes": ["Part of Am 6d lies far down, among the s bands, which pull its lower mark down to −12.4 eV, and can pull its centre too, which comes out at −4.29 eV, so neither is given as a value.", "Within 1.5 eV of the Fermi level the density of states, per eV and atom and averaged over about 0.1 eV, is highest (3.66) at −0.65 eV. It stays above half of that from −0.83 to −0.53 eV. Within 1.5 eV of the Fermi level it is lowest (0.000) at +1.35 eV.", "The remaining notes are on the crystal's structure and ground state.", "Spin–orbit coupling takes the ground state's density of states at the Fermi level from 0.71 to 1.00 per eV per atom. So large a change may come from a sharp peak, and is then unreliable."]}, "run_times": {"this_property": ["Our DFT code, r²SCAN+rVV10 single point with density of states, 2 runs (14 atoms, 6×6×6 k-mesh, 11×11×11 k-mesh for the density of states, spin-polarised): 3.9 to 4.0 min each on 16 vCPUs (Intel Xeon).", "Of these, the runs added for the analysis of the shells (methods run: r²SCAN+rVV10) used 65 vCPU-minutes.", "Of these, the runs added for the analysis of the Fermi level (methods run: r²SCAN+rVV10) used 62 vCPU-minutes.", "A calculation may also rest on runs that weren't added for it."]}}